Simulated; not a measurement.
{"formula": "Cs2NpO2S2", "space_group": "C2/m", "property": "band gap", "method": {"name": "HSE06, without phonons or spin–orbit coupling", "program": "dft", "known_error": "We have no test on such magnets, and in our tests on four magnetic dioxides of actinides HSE06 missed the measured gap by 0.3 eV on average."}, "notes": ["Whether the gap is direct is judged in the zone of the magnetic cell, which is twice as large as the crystal's primitive cell and folds its bands.", "Spin–orbit coupling, which is left out, splits a partly filled f shell, and may change this gap markedly.", "The remaining notes are on the crystal's structure and ground state.", "A partly filled 5f shell has several states in r²SCAN, and a calculation can end in one that is up to 0.1 eV per atom above the lowest, with another gap and another ranking of the magnetic orders.", "The ground state's moments on neptunium are the spins alone, without the orbital moments that spin–orbit coupling brings. The real moments on neptunium, and their order, may be quite different, or they may vanish.", "r²SCAN puts the filled 5f levels of neptunium too high and the empty ones too low, so the real gap may be much wider than r²SCAN's.", "r²SCAN+rVV10 can choose the wrong magnetic order, or give one to a crystal that really has none."], "values": {"band_gap_eV": 2.16, "gap_type": "direct", "least_direct_gap_eV": 2.16, "band_gap_with_spin_orbit_eV": null}, "structure": {"cell": {"a": 13.367, "b": 4.102, "c": 7.796, "beta": 118.85}, "sites": [["Cs", "4i", 0.1753, 0, 0.6882], ["Np", "2a", 0, 0, 0], ["O", "4i", 0.1487, 0, 0.0609], ["S", "4i", 0.4599, 0, 0.7472]], "relaxed_in": "r²SCAN+rVV10", "starting_structure": "a calculated one from the Alexandria database"}, "ground_state": {"method": "r²SCAN+rVV10", "program": "dft", "energy_above_hull_meV_per_atom": 47, "band_gap_eV": 1.25, "band_gap_with_spin_orbit_eV": 0.88, "magnetic_order": "antiferromagnetic"}, "notes_on_the_results": {"notes": ["HSE06 with spin–orbit coupling isn't set up here for magnets. The change that the coupling makes in r²SCAN+rVV10 would leave a gap of 1.79 eV, but what it does to this partly filled shell there needn't hold in HSE06."]}, "run_times": {"this_property": ["HSE06 single point with band energies, 2 runs (14 atoms, 3×3×3 k-mesh, bands at 7 k-points, spin-polarised): 5.9 to 6.8 min each on 16 vCPUs (AMD EPYC).", "PBEsol+U single point, 2 runs (14 atoms, 8 k-points, spin-polarised): 7 to 10 s each on 4 vCPUs (AMD EPYC).", "PBEsol+U search for the lowest filling of the orbitals (14 atoms, 8 k-points, spin-polarised, light settings): 64 s on 4 vCPUs (AMD EPYC).", "Together these used 3.5 vCPU-hours."]}}